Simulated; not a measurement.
{"property": "segregation of a dopant, solute or vacancy to a planar fault", "host": "Au", "host_structure": "fcc", "fault": "coherent twin boundary on (1 1 1)", "guest": "Ru on a site of Au", "series": ["Guests on sites of Au at the coherent twin boundary on (1 1 1) in fcc Au"], "definition": "A segregation energy is that of the cell with the guest at a site, less that with it at the reference, 7.2 Å from the fault's middle. A negative one means that the fault binds the guest.", "method": "r²SCAN, with plane waves and PAW, in a fixed periodic cell of 168 sites, in which the faults lie 17 Å apart and the guest 10.1 Å from its images. The learned potential PET-MAD, which knows no charge, relaxed 12 starts, with the guest or its neighbours pushed off each site. r²SCAN relaxed every atom, from each ideal site, keeping each start's symmetry. The plane waves faded out smoothly about a cutoff of 450 eV, with Gaussian smearing of 0.2 eV, and energies are taken to zero width. It was relaxed on 4×4×1 k-points, and its energy is on 6×6×2. The DFT code's search for lower electronic states ran on each final structure, on the coarser mesh, and included magnetic ones. PBEsol and RPBE repeated the main sites as single points on r²SCAN's structures, at 360 and 360 eV. The structures were scaled by 0.990 for PBEsol and 1.018 for RPBE, which brings the pure host to that functional's own volume. There is no spin–orbit coupling, and no vibration or temperature. Neighbours are listed out to 3.56 Å, or to 1.22 times the nearest one's distance if that is more.", "known_errors": "No segregation energy has been checked directly. The changes that they imply in an intrinsic fault's energy missed their check against four measured alloys of Cu and Ag, with 5 to 10% of solute: all fell, as measured, but the median error was 75% (8 mJ/m²), and the three of Cu fell too far. Wider or longer cells, or denser k-meshes, moved the energies of ten substitutional solutes in nonmagnetic elemental metals by 0.005 eV (5%) on average, and at most by 0.02. Larger cells weren't tried in compounds. A search with three times the starts and no symmetry changed one of 13 cases drawn at random, none of them an interstitial, by over 0.01 eV. That was Ni in TiN, by 0.06, which can leave its site in several directions. A metal's expansion is an estimate, corrected by the finer mesh's stress and a guessed stiffness, and can differ by 0.05 Å from its relaxed structure's.", "doubts": ["Some of these results are doubtful; see the notes after them."], "segregation_energy_on_the_site_nearest_the_fault's_middle_eV": {"r2SCAN": 0.111, "PBEsol": 0.088, "RPBE": 0.064}, "agreement": "The methods agree on the sign. They span 0.047, or 54% of their mean size.", "lowest_site_near_the_fault": {"height_ang": -2.39, "segregation_energy_eV": {"r2SCAN": 0.032, "PBEsol": 0.064, "RPBE": 0.042}}, "sites": [{"height_ang": 0.0, "segregation_energy_eV": {"r2SCAN": 0.111, "PBEsol": 0.088, "RPBE": 0.064}, "r2SCAN": {"without_the_guest": {"stacking": "hexagonal", "neighbours_ang": "6 Au at 2.916, 6 Au at 2.927", "bader_charge_e": 0.0}, "neighbours_ang": "6 Au at 2.879, 6 Au at 2.891", "move_off_the_site_ang": 0.0, "bader_charge_e": 0.45, "moment_muB": 1.8, "segregation_on_the_coarser_mesh_eV": 0.086}}, {"height_ang": -2.39, "segregation_energy_eV": {"r2SCAN": 0.032, "PBEsol": 0.064, "RPBE": 0.042}, "r2SCAN": {"without_the_guest": {"stacking": "cubic", "neighbours_ang": "9 Au at 2.916, 3 Au at 2.927", "bader_charge_e": 0.0}, "neighbours_ang": "3 Au at 2.878, 6 Au at 2.884, 3 Au at 2.892", "move_off_the_site_ang": 0.01, "bader_charge_e": 0.47, "moment_muB": 1.86, "segregation_on_the_coarser_mesh_eV": 0.014}}, {"height_ang": -4.78, "segregation_energy_eV": {"r2SCAN": 0.006}, "r2SCAN": {"without_the_guest": {"stacking": "cubic", "neighbours_ang": "12 Au at 2.917", "bader_charge_e": 0.0}, "neighbours_ang": "12 Au at 2.882", "move_off_the_site_ang": 0.0, "bader_charge_e": 0.46, "moment_muB": 1.83, "segregation_on_the_coarser_mesh_eV": 0.002}}, {"height_ang": -7.16, "role": "the reference", "stands_at_eV": 0.0, "r2SCAN": {"without_the_guest": {"stacking": "cubic", "neighbours_ang": "12 Au at 2.917", "bader_charge_e": 0.0}, "neighbours_ang": "6 Au at 2.880, 6 Au at 2.885", "move_off_the_site_ang": 0.0, "bader_charge_e": 0.46, "moment_muB": 1.83}}], "change_in_the_fault's_energy_for_each_percent_of_those_sites_mJ_per_m2": {"about": "It's an estimate for dilute guests spread at random, with no segregation. One part sums the energies on the 3 atomic planes of Au nearest the fault, and is uncertain by about 0.4, from the reference alone. The other is from the clean fault's energies in the DFT code under biaxial strains of ±2%, as each per cent changes the lattice by −0.049%, taken as alike along all axes.", "r2SCAN": 3.4, "its_parts": {"from_the_sites": 3.8, "from_the_lattice": -0.4}}, "relaxation_volume_at_the_reference_from_the_cell's_pressure_r2SCAN_ang3": -2.6, "clean_fault_r2SCAN": {"energy_mJ_per_m2": 15.0, "expansion_along_the_normal_ang": 0.02, "volume_for_each_site_ang3": 17.57}, "perfect_crystal_r2SCAN": {"space_group": "Fm-3m (225)", "unstrained_cell_to_which_the_indices_refer": {"a_ang": 4.124, "b_ang": 4.124, "c_ang": 4.124, "alpha": 90.0, "beta": 90.0, "gamma": 90.0}, "bulk_modulus_at_fixed_shape_and_sites_GPa": 154}, "structures_r2SCAN": {"about": "The atoms are those nearest the guest, in Å from it, with z along the fault's normal.", "cell_ang": [[8.749, -5.051, 0.0], [0.0, 10.103, 0.0], [0.0, 0.0, 33.4]], "at_a_height_of_0.0_ang": ["Ru 0.000 0.000 0.000", "Au 1.436 2.496 0.000", "Au 2.879 -0.004 0.000", "Au -1.443 -2.492 0.000", "Au 1.443 -2.492 0.000", "Au -2.879 -0.004 0.000", "Au -1.436 2.496 0.000", "Au 1.438 0.830 -2.366", "Au 1.438 0.830 2.366", "Au 0.000 -1.661 -2.366", "Au 0.000 -1.661 2.366", "Au -1.438 0.830 -2.366", "Au -1.438 0.830 2.366", "Au -2.932 -1.693 -2.397", "Au -2.932 -1.693 2.397", "Au 2.932 -1.693 -2.397", "Au 2.932 -1.693 2.397", "Au 0.000 3.385 -2.397", "Au 0.000 3.385 2.397", "Au 2.907 3.364 -2.385", "Au 2.907 3.364 2.385", "Au 4.367 0.836 -2.385", "Au 4.367 0.836 2.385", "Au -1.460 -4.200 -2.385", "Au -1.460 -4.200 2.385", "Au 1.460 -4.200 -2.385", "Au 1.460 -4.200 2.385", "Au -4.367 0.836 -2.385", "Au -4.367 0.836 2.385", "Au -2.907 3.364 -2.385"], "at_the_reference": ["Ru 0.000 0.000 0.000", "Au 1.441 0.832 -2.351", "Au -1.441 -0.832 2.351", "Au 1.441 -0.832 2.351", "Au 0.000 -1.664 -2.351", "Au 0.000 1.664 2.351", "Au -1.441 0.832 -2.351", "Au 1.442 2.498 0.000", "Au 2.885 0.000 0.000", "Au -1.442 -2.498 0.000", "Au 1.442 -2.498 0.000", "Au -2.885 0.000 0.000", "Au -1.442 2.498 0.000", "Au 2.931 1.692 2.386", "Au -2.931 -1.692 -2.385", "Au 0.000 -3.384 2.386", "Au 2.931 -1.692 -2.385", "Au -2.931 1.692 2.386", "Au 0.000 3.384 -2.385", "Au -4.369 -0.836 2.375", "Au 2.908 3.366 -2.375", "Au -2.908 -3.366 2.375", "Au 4.369 0.836 -2.375", "Au -1.459 -0.842 -4.753", "Au -1.461 -4.201 -2.375", "Au 1.459 -0.842 -4.753", "Au 2.908 -3.366 2.375", "Au 1.461 -4.201 -2.375", "Au 4.369 -0.836 2.375", "Au -4.369 0.836 -2.375"]}, "notes_on_the_results": {"doubts": ["In PBEsol the largest moments at the main sites are 0, 0 and 0 μB, unlike r²SCAN's, so its energies are of another magnetic state."]}, "run_times": ["r²SCAN relaxation of the perfect crystal, in the DFT code (1 atoms): 12 s on 8 vCPUs (AMD EPYC).", "r²SCAN relaxation of a fault, with single points of it and of the perfect crystal, in the DFT code, in which at least one calculation stopped for want of memory (14 atoms): 429 s on 16 vCPUs (AMD EPYC).", "a search of a guest's sites and forms on the learned potential PET-MAD (168 atoms): 49 s on 16 vCPUs (AMD EPYC).", "r²SCAN runs of the wide cell without a guest, in the DFT code, 2 runs (168 atoms): 136 to 431 s each on 16 vCPUs (AMD EPYC, AMD EPYC 9755).", "r²SCAN relaxation and single point of a guest at one site, in the DFT code (168 atoms): 5,371 s on 16 vCPUs (Intel Xeon 6975P-C).", "r²SCAN relaxation and single point of a guest at one site, in the DFT code, 3 runs (168 atoms): 127 to 129 s each on one H100.", "PBEsol search for the perfect crystal's volume, in the DFT code (1 atoms): 5 s on 8 vCPUs (AMD EPYC).", "PBEsol single points on r²SCAN's structures, in the DFT code, 2 runs (168 atoms): 1,464 to 1,671 s each on 16 vCPUs (Intel Xeon 6975P-C, Intel Xeon Platinum 8488C).", "PBEsol single points on r²SCAN's structures, in the DFT code (168 atoms): 39 s on one H100.", "RPBE search for the perfect crystal's volume, in the DFT code (1 atoms): 5 s on 8 vCPUs (AMD EPYC).", "RPBE single points on r²SCAN's structures, in the DFT code, 3 runs (168 atoms): 1,050 to 1,545 s each on 16 vCPUs (AMD EPYC 9755, Intel Xeon, Intel Xeon 6975P-C)."]}